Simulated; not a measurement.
{"formula": "BiScTaO6", "space_group": "P4_2nm", "property": "band gap", "method": {"name": "HSE06, without phonons or spin–orbit coupling, but for the values that name the coupling", "program": "dft", "known_error": "In our tests HSE06 closed several narrow gaps, of up to 0.3 eV, and an optical one of 0.75 eV. A zero can also be false where the real crystal has a lower symmetry."}, "notes": ["The calculation keeps the crystal's symmetry, so it could miss a gap that needs orbitals or charges to order, or atoms to pair."], "caution": "The crystal's structure or ground state is in some doubt; see the notes after the results.", "values": {"band_gap_eV": 0.0, "band_gap_with_spin_orbit_eV": 0.0}, "structure": {"cell": {"a": 4.866, "c": 9.818}, "sites": [["Bi", "2a", 0, 0, 0], ["Sc", "2a", 0, 0, 0.3296], ["Ta", "2a", 0, 0, 0.6664], ["O", "4c", 0.1807, 0.1807, 0.5032], ["O", "4c", 0.1961, 0.1961, 0.811], ["O", "4c", 0.2093, 0.2093, 0.1703]], "relaxed_in": "r²SCAN", "starting_structure": "a calculated one from the Alexandria database"}, "ground_state": {"method": "r²SCAN", "program": "dft", "energy_above_hull_meV_per_atom": 89, "band_gap_eV": 0.0, "band_gap_with_spin_orbit_eV": 0.0, "magnetic_order": "none"}, "notes_on_the_results": {"notes": ["When HSE06 is made self-consistent with spin–orbit coupling, there is still no gap.", "The remaining notes are on the crystal's structure and ground state.", "By the formula's charges, its Bi has a partly filled s shell, so in the real crystal those ions may split into two valences and open a gap. In our tests BaBiO₃, SrBiO₃ and BiO₂ were metals with one Bi site, but had gaps in lower forms with two."]}, "run_times": {"this_property": ["HSE06 single point with band energies (18 atoms, 64 k-points, bands at 2 k-points): 39 s on 16 vCPUs (AMD EPYC).", "HSE06 single point (18 atoms, 64 k-points): 27 s on 16 vCPUs (AMD EPYC).", "r²SCAN+SOC single point with band energies (18 atoms, 128 k-points, with a search for the band edges over many further k-points): 17 s on 16 vCPUs (AMD EPYC).", "HSE06+SOC single point with band energies (18 atoms, 64 k-points, bands at 1 k-point): 3.4 min on 32 vCPUs (AMD EPYC).", "Together these used 2.2 vCPU-hours."]}}